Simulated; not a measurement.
{"formula": "Y2Cu3In", "space_group": "Fmmm", "property": "plasma frequency and Fermi velocity", "method": {"name": "r²SCAN", "program": "The DFT code and BoltzTraP2 26.3.1", "known_error": "In our tests on 28 metals, its plasma frequencies missed the measured ones by 13% in the median and were mostly too high, most of all in the magnets Fe and FeSn, at 1.7 and 2.6 times the measured."}, "notes": ["BoltzTraP2 interpolated the bands from 2574 irreducible k-points. The sums over the Fermi surface are at 300 K, without spin–orbit coupling. The plasma frequency is Drude's, unscreened. All electrons are taken to have one mean free path λ, which isn't calculated. Correlations that make electrons heavier are left out."], "values": {"plasma_frequency_eV": 4.29, "rms_fermi_velocity_1e5_m_per_s": 4.48, "resistivity_times_mean_free_path_1e-16_ohm_m2": 12.9, "lowest_plasma_frequency_eV": 4.13, "highest_plasma_frequency_eV": 4.51, "resistivity_times_mean_free_path_along_best_axis_1e-16_ohm_m2": 12.4, "resistivity_times_mean_free_path_along_worst_axis_1e-16_ohm_m2": 13.7}, "structure": {"cell": {"a": 7.268, "b": 8.804, "c": 15.165}, "sites": [["Y", "8f", 0.25, 0.25, 0.25], ["Y", "8g", 0.2362, 0, 0], ["Cu", "8i", 0, 0, 0.162], ["Cu", "16m", 0, 0.2426, 0.0808], ["In", "8i", 0, 0, 0.3352]], "relaxed_in": "r²SCAN", "starting_structure": "a calculated one from the Alexandria database"}, "ground_state": {"method": "r²SCAN", "program": "dft", "energy_above_hull_meV_per_atom": 103, "magnetic_order": "none"}, "notes_on_the_results": {"notes": ["The plasma frequency is 4.51 eV along c, 4.21 along b and 4.13 along a, with a root mean square of 4.29. On their own k-mesh, these sums have 0.71 states per eV and atom at the Fermi level.", "The resistivity times λ is 12.4 × 10⁻¹⁶ Ω m² along c, 12.7 along a and 13.7 along b, with a harmonic mean of 12.9."]}, "run_times": {"this_property": ["r²SCAN single point with band energies, 12 runs (12 atoms, 189 k-points): from 15 s (bands at 60 k-points) to 72 s (bands at 858 k-points) on 16 vCPUs (Intel Xeon), summing to 8.6 min.", "BoltzTraP2, band interpolation and Boltzmann transport, 5 runs (12 atoms, 8 bands): from 4 s (60 irreducible k-points) to 38 s (2,574 irreducible k-points) on 4 vCPUs (Intel Xeon), summing to 59 s.", "Together these used 2.4 vCPU-hours."]}}